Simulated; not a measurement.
{"formula": "V3Ir7", "space_group": "C2/m", "property": "electric field gradients and quadrupole couplings", "method": {"name": "r²SCAN", "program": "dft", "known_error": "These runs use's own PAW data, which differ from the ground state's."}, "notes": ["The gradients are for atoms at rest. Vzz is the tensor's principal value of largest size. A coupling is the size of eQVzz/h, for the isotope's tabulated quadrupole moment Q (Stone, IAEA, INDC(NDS)-0833, 2021). A site's number counts its element's sites in the structure's order.", "Spin–orbit coupling is left out, which can move the gradients at and beside Ir. In our tests it moved some heavy elements' by next to nothing, and Bi's in Bi₂Se₃ by over half."], "caution": "Some of these results are doubtful; see the notes after them.", "values": {"sites": {"V1": {"Vzz_1e21_V_per_m2": -1.17, "asymmetry": 0.48, "isotope": "51V", "quadrupole_coupling_size_MHz": 1.47, "highest_NQR_line_MHz": 0.309}, "V2": {"Vzz_1e21_V_per_m2": 0.77, "asymmetry": 0.55, "isotope": "51V", "quadrupole_coupling_size_MHz": 0.97, "highest_NQR_line_MHz": 0.201}, "Ir1": {"Vzz_1e21_V_per_m2": -3.32, "asymmetry": 0.92, "Vzz_axis": "along b", "isotope": "191Ir", "quadrupole_coupling_size_MHz": 65.4, "highest_NQR_line_MHz": 37.0}, "Ir2": {"Vzz_1e21_V_per_m2": 2.87, "asymmetry": 0.25, "Vzz_axis": "at 52° to its shortest bond (to V)", "isotope": "191Ir", "quadrupole_coupling_size_MHz": 56.7, "highest_NQR_line_MHz": 28.6}, "Ir3": {"Vzz_1e21_V_per_m2": -3.1, "asymmetry": 0.67, "Vzz_axis": "at 88° to its shortest bond (to V)", "isotope": "191Ir", "quadrupole_coupling_size_MHz": 61.1, "highest_NQR_line_MHz": 32.8}, "Ir4": {"Vzz_1e21_V_per_m2": -3.48, "asymmetry": 0.82, "Vzz_axis": "towards a neighbouring Ir", "isotope": "191Ir", "quadrupole_coupling_size_MHz": 68.6, "highest_NQR_line_MHz": 37.9}}}, "structure": {"cell": {"a": 13.83, "b": 3.808, "c": 5.379, "beta": 102.57}, "sites": [["V", "2a", 0, 0, 0], ["V", "4i", 0.195, 0, 0.6124], ["Ir", "2c", 0, 0, 0.5], ["Ir", "4i", 0.203, 0, 0.1132], ["Ir", "4i", 0.398, 0, 0.6948], ["Ir", "4i", 0.4004, 0, 0.1983]], "relaxed_in": "r²SCAN", "starting_structure": "a calculated one from the Alexandria database"}, "ground_state": {"method": "r²SCAN", "program": "dft", "energy_above_hull_meV_per_atom": 48, "magnetic_order": "none"}, "notes_on_the_results": {"notes": ["By Löwdin's projections in the DFT code, Ir1's d orbitals hold 7.90 electrons, and dxy + dx²−y² − (dxz + dyz)/2 − dz² is +0.04, with z along the axis of Vzz; Ir3's d orbitals hold 7.91 electrons, and dxy + dx²−y² − (dxz + dyz)/2 − dz² is +0.05, with z along the axis of Vzz; Ir4's d orbitals hold 7.89 electrons, and dxy + dx²−y² − (dxz + dyz)/2 − dz² is +0.01, with z along the axis of Vzz. These counts move charge from anions to cations, so they compare only between sites with like neighbours, and to about 0.03 electron. A positive imbalance makes Vzz more positive, but uneven p orbitals, which aren't counted, often outweigh it.", "The gradient at Ir1, Ir2, Ir3 and Ir4 is less sure than the known error says.", "At V1 and V2, a coarser mesh of k-points may change the gradient by up to a quarter, or by 0.04 × 10²¹ V/m² where it is small.", "Where the asymmetry is near 1, Vzz's sign and axis say little."]}, "run_times": {"this_property": ["r²SCAN single point with electric field gradients (10 atoms, 3,240 k-points): 40 s on 16 vCPUs (Intel Xeon).", "r²SCAN single point with electric field gradients on a coarser k-mesh as a check (10 atoms, 1,500 k-points): 2.0 min on 4 vCPUs (Intel Xeon).", "r²SCAN single point (10 atoms, 675 k-points): 23 s on 16 vCPUs (AMD EPYC).", "Together these used 25 vCPU-minutes."]}}